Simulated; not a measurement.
{"formula": "Y3Ga5O12", "space_group": "Ia-3d", "property": "point defect", "of": {"defect": "Mg on Ga's site", "site": ["Ga", "16a", 0, 0, 0]}, "method": {"name": "HSE06 supercell at one k-point, with the atoms held where r²SCAN left them after a search in PBEsol, and corrected for its size", "program": "VASP 6.6.1, with our DFT code for the band gap and the permittivities, and pydefect 0.10.1 for the correction", "known_error": "Only two deep acceptors' levels were checked, which were 0.06 and 0.13 eV deeper than measured; it binds localised holes less deeply than our study in r²SCAN, by up to 2 eV in the widest gaps."}, "notes": ["Only the nearest neighbours are listed, so longer bonds may be left out.", "The remaining notes are on the crystal's structure and ground state.", "The gap in r²SCAN is typically 20 to 30% too narrow, by our tests."], "caution": "Some of these results are doubtful; see the notes after them.", "values": {"host_band_gap_eV": 5.35, "stable_charges": [0, -1], "further_charges_may_be_stable": true, "transition_levels": [{"charges": "0/-1", "above_valence_band_eV": 0.7, "below_conduction_band_eV": 4.65}]}, "structure": {"cell": {"a": 12.282}, "sites": [["Y", "24c", 0.125, 0, 0.25], ["Ga", "16a", 0, 0, 0], ["Ga", "24d", 0.375, 0, 0.25], ["O", "96h", 0.0276, 0.0552, 0.6499]], "relaxed_in": "r²SCAN", "starting_structure": "a measured one from the Crystallography Open Database"}, "ground_state": {"method": "r²SCAN", "program": "our DFT code", "energy_above_hull_meV_per_atom": 0, "magnetic_order": "none"}, "notes_on_the_results": {"notes": ["Charges from +1 to −1 were calculated, in a supercell of 80 atoms whose images lie 10.6 Å apart. There, at one mean-value k-point, away from Γ, VASP relaxed ten defect structures with PBEsol, and then, with r²SCAN, the best at each charge that the defect held. A relaxation stops, often at its first step in the second functional, once it is predicted to gain under 4 meV more in the first or 8 meV in the second, and that gain is counted. One that runs out of steps may have up to 50 meV left. The size correction (after Kumagai and Oba) uses a static permittivity of 12.5. Of two sites it is on the one that is lowest at a charge of −1, by 0.35 eV in PBEsol. Its other charges were started only there, and on another site its levels may differ.", "VASP then ran HSE06 on two of the defect's structures and on the perfect cell, with the atoms held. Those are the states that were stable in r²SCAN or might become so, and the hybrid hasn't tested any other charge. The valence-band top is the perfect cell's highest level, moved by r²SCAN's step from its k-point to the true top, and the gap of 5.3 eV is HSE06's by our DFT code.", "As the Fermi level rises through the gap, the defect's charge goes from 0 to −1. (0/−1) lies 0.70 eV above the valence-band top and 4.65 eV below the conduction-band bottom. No positive state was found to be stable in the gap (but no starting structure put a second hole into the first one's distortion).", "Counting from the valence-band top, the study from r²SCAN's energies, in the same gap, has (0/−1) at 1.12 eV. That study's energy at a charge of 0 isn't plain r²SCAN's, whose self-interaction tends to spread a carrier. The trapped hole's energy is taken from its orbital, as calculated in the same structure without that carrier.", "At a charge of −1, it has 6 O at 2.05 Å, where Ga had 6 O at 1.99 Å. At a charge of 0, with one unpaired electron and 83% of the atoms' spin on two O, it has 6 O at 2.01 to 2.27 Å, where Ga had 6 O at 1.99 Å.", "With self-interaction taken out, the study in r²SCAN traps a hole 1.12 eV from the valence-band top, at a charge of 0. Methods can differ by half an eV or more on such a carrier, even on one structure.", "HSE06 often makes so wide a gap too narrow, by a few tenths of an eV or, in the widest, by over 2 eV, so levels may lie further from one edge or both than is given, and one just inside the true gap may be missed."]}, "run_times": {"this_property": ["Our DFT code, r²SCAN single point (80 atoms, 3×3×3 k-mesh): 10 s on 16 vCPUs (AMD EPYC).", "Our DFT code, HSE06 single point (80 atoms, 2×2×2 k-mesh): 2.6 min on 32 vCPUs (AMD EPYC).", "Our DFT code, r²SCAN single point with band energies (80 atoms, 3×3×3 k-mesh, bands at 4 k-points): 16 s on 16 vCPUs (AMD EPYC).", "Our DFT code, r²SCAN DFPT Γ-point phonons, permittivity and Born charges with their ground state (80 atoms, 3×3×3 k-mesh, further k-points of its own for the field's response): 7.0 min on 16 vCPUs (AMD EPYC).", "pydefect, finite-size charge corrections, 14 runs: 2 to 3 s each on 4 vCPUs (AMD EPYC), summing to 31 s.", "Its runs, timed or not, include those on the perfect crystal, and the semilocal search for the defect's structures."]}}